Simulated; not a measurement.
{"formula": "Y5ZrSb6", "space_group": "C2/m", "property": "orbital make-up of the electronic states", "method": {"name": "r²SCAN+rVV10, with Löwdin's projections of the states", "program": "our DFT code", "known_error": "In our tests on 61 crystals, our DFT code and VASP agreed within 0.05 eV on a centre and 1 point on a share nine times in ten, but another choice of orbitals often changes a share by 10 to 60% of itself, and typically moves a centre by 0.1 eV, or by 0.3 for an early metal's d and 0.7 for a metal's p."}, "notes": ["Our DFT code projects the states on free atoms' orbitals, made orthogonal by Löwdin's method, and our own script averages over energy, so counts and shares are approximate.", "A shell's centre is the mean energy of the middle 80% of its filled states, over all its element's atoms, and its marks are the means around their 10% and 90% points. Its count includes its share of the bonds, so a formally empty shell has one too.", "Energies are from the Fermi level, and states are counted down to −17 eV. A shell may have gaps between its marks, so its centre is a mean and needn't be a level. Weight in a distant band can pull a mark far out, and the centre too.", "Densities of states are of both spins, and are converged to about 5%, except beside narrow peaks and in dips. Those at the Fermi level are averaged over about 0.1 eV, so beside a steep edge they take in its tail.", "The rest of the states lies in shells that aren't named, such as most elements' outer s, or in no orbital, as between the atoms. Most metals' empty p shells aren't projected on, so their neighbours' counts and shares take in part of that weight.", "The d shell of Y is wide enough to take in part of the neighbours' states, so its weight in the filled states and at the Fermi level can be too high.", "These states are calculated without spin–orbit coupling, which would split Sb 5p."], "values": {"filled_shells": {"Y 4d": {"electrons_per_atom": 2.0, "centre_eV": null, "lower_mark_eV": null, "upper_mark_eV": -1.2}, "Zr 4d": {"electrons_per_atom": 2.9, "centre_eV": -2.73, "lower_mark_eV": null, "upper_mark_eV": -0.9}, "Sb 5s": {"electrons_per_atom": 1.5, "centre_eV": -9.59, "lower_mark_eV": -10.2, "upper_mark_eV": -8.8}, "Sb 5p": {"electrons_per_atom": 3.9, "centre_eV": -2.76, "lower_mark_eV": -4.1, "upper_mark_eV": -1.5}}, "states_at_the_fermi_level_per_eV_per_atom": 0.22, "mean_states_per_eV_per_atom_in_ranges_from_the_fermi_level": {"−1.5 to 0 eV": 0.21, "−0.3 to 0 eV": 0.18, "0 to 0.3 eV": 0.29, "0 to 1.5 eV": 0.54}, "shares_at_the_fermi_level_percent": {"Y 4d": 49, "Zr 4d": 27, "Sb 5p": 19, "the rest": 5}, "states_at_the_fermi_level_per_eV_per_atom_of_its_element": {"Y 4d": 0.26, "Zr 4d": 0.72, "Sb 5s": 0.002, "Sb 5p": 0.084}}, "structure": {"cell": {"a": 7.48, "b": 12.967, "c": 7.485, "beta": 109.48}, "sites": [["Y", "2a", 0, 0, 0], ["Y", "4g", 0, 0.3297, 0], ["Y", "4h", 0, 0.1655, 0.5], ["Zr", "2d", 0, 0.5, 0.5], ["Sb", "4i", 0.2585, 0, 0.7471], ["Sb", "8j", 0.2432, 0.3376, 0.7435]], "relaxed_in": "r²SCAN+rVV10", "starting_structure": "a calculated one from the Alexandria database"}, "ground_state": {"method": "r²SCAN+rVV10", "program": "our DFT code", "energy_above_hull_meV_per_atom": 22, "magnetic_order": "none"}, "notes_on_the_results": {"notes": ["Part of Y 4d lies far down, among the s bands, which pull its lower mark down to −8.0 eV, and can pull its centre too, which comes out at −2.91 eV, so neither is given as a value.", "Part of Zr 4d lies far down, among the s bands, which pull its lower mark down to −6.3 eV, so that isn't given as a value.", "Within 1.5 eV of the Fermi level the density of states, per eV and atom and averaged over about 0.1 eV, is highest (1.02) at +1.45 eV. Within 1.5 eV of the Fermi level it is lowest (0.12) at −0.75 eV."]}, "run_times": {"this_property": ["Our DFT code, r²SCAN+rVV10 single point with density of states (12 atoms, 180 k-points, 1,210-point k-mesh for the density of states): 70 s on 16 vCPUs (AMD EPYC)."]}}